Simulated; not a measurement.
{"formula": "AuAl2", "space_group": "Fm-3m", "property": "dilute substitutional solute", "of": {"solute": "Cu"}, "method": {"name": "r²SCAN supercell, relaxed in a fixed cell and corrected for its strain", "program": "dft", "known_error": "In pure non-magnetic metals, plain r²SCAN missed 22 measured heats of solution by 0.13 eV on average and up to 0.5, 32 changes of volume by 0.6 Å³ and up to 3.8, with transition metals' the worst, and 18 bindings with a vacancy by 0.07 eV and up to 0.2, and all three heats at saturation were 0.3 to 0.7 eV too high; no compound was checked."}, "notes": ["One atom of Cu took the place of one of Au or Al in a supercell of 48 atoms that repeats every 10.4 Å, and the atoms were relaxed in the fixed cell. Each of two unlike sites was calculated.", "No site between the atoms was calculated. Each relaxation kept its starting symmetry, so a lower form with less would have been missed. Zero-point motion and the entropy of vibrations are left out.", "In a compound the vacancy that binds most strongly may be a rare one, and the commonest may bind much less, or be repelled.", "The values leave out spin–orbit coupling."], "values": {"replaces": "Au", "heat_of_solution_from_its_element_eV": -0.58, "chemical_potential_of_the_replaced_atom_for_that_heat_from_its_element_eV": -1.45, "heat_of_solution_at_saturation_eV": 0.05, "change_of_volume_Å3_per_solute_atom": -6.7, "strongest_binding_with_a_neighbouring_vacancy_eV": 0.0, "that_vacancy_is_of": "Au"}, "structure": {"cell": {"a": 6.01}, "sites": [["Au", "4a", 0, 0, 0], ["Al", "8c", 0.25, 0.25, 0.25]], "relaxed_in": "r²SCAN", "starting_structure": "a measured one from the Crystallography Open Database"}, "ground_state": {"method": "r²SCAN", "program": "dft", "energy_above_hull_meV_per_atom": 0, "magnetic_order": "none"}, "notes_on_the_results": {"notes": ["Its heat of solution on Au is −0.58 eV, counted from fcc Cu (space group Fm-3m), so dissolving it gives off heat. That is for the growth of the host that favours the solute most, with a chemical potential, counted from the element at 0 K, of −1.45 eV for Au, in equilibrium with elemental Al. It would be 0.46 eV on Al, in the growth that favours each. At saturation the heat on Au is 0.05 eV, with chemical potentials, counted from the elements at 0 K, of −0.32 eV for Cu and −1.13 eV for Au, in equilibrium with solid CuAl₂ from the Materials Project. The higher that is, the less dissolves.", "Relaxing moves the nearest atoms: 8 Al by 0.09 Å inwards on average. By the cell's stress and the host's bulk modulus, each atom of Cu would shrink the crystal by 6.7 Å³, or 37% of a mean atom's volume. For the fixed cell's strain, 0.01 eV has been taken off its energy there. The Cu has next to no moment.", "Its binding energy with a vacancy of Au at 4.25 Å is 0.00 eV, which is too little to tell from none. There the Cu moves 0.01 Å towards the empty site. With other neighbours it is −0.13 eV for Al at 2.60 Å. Each is counted from the solute and the vacancy in cells of their own, with every cell corrected for its strain."]}, "run_times": {"this_property": ["Choice of a supercell: 4 s on 16 vCPUs (Intel Xeon).", "r²SCAN single point, 3 runs (3 atoms, 3,456 k-points): 5 to 6 s each on 4 vCPUs (AMD EPYC), summing to 17 s.", "r²SCAN single point, 10 runs: from 16 s (48 atoms, 3×3×3 k-mesh, spin-polarised) to 70 s (47 atoms, 6×6×6 k-mesh) on 16 vCPUs (AMD EPYC), summing to 5.8 min.", "r²SCAN relaxation in a fixed cell, 12 runs (3×3×3 k-mesh): from 10 s (48 atoms, 4 steps) to 30 s (47 atoms, 5 steps) on 16 vCPUs (AMD EPYC), summing to 3.7 min.", "Together these used 2.6 vCPU-hours.", "Its runs, timed or not, include those on the perfect crystal, but not any shared ones behind its elements' energies and its competing phases."]}}